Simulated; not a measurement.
{"formula": "La8Cu2Zn", "space_group": "C2/m", "property": "plasma frequency and Fermi velocity", "method": {"name": "r²SCAN", "program": "The DFT code and BoltzTraP2 26.3.1", "known_error": "In our tests on 28 metals, its plasma frequencies missed the measured ones by 13% in the median and were mostly too high, most of all in the magnets Fe and FeSn, at 1.7 and 2.6 times the measured."}, "notes": ["BoltzTraP2 interpolated the bands from 1403 irreducible k-points. The sums over the Fermi surface are at 300 K, without spin–orbit coupling. The plasma frequency is Drude's, unscreened. All electrons are taken to have one mean free path λ, which isn't calculated. Correlations that make electrons heavier are left out."], "structure": {"cell": {"a": 18.738, "b": 5.25, "c": 7.152, "beta": 109.32}, "sites": [["La", "4i", 0.0877, 0, 0.4713], ["La", "4i", 0.1753, 0, 1.0015], ["La", "4i", 0.3061, 0, 0.6586], ["La", "4i", 0.4727, 0, 0.2203], ["Cu", "4i", 0.3256, 0, 0.2711], ["Zn", "2a", 0, 0, 0]], "relaxed_in": "r²SCAN", "starting_structure": "a calculated one from the Alexandria database"}, "values": {"plasma_frequency_eV": 2.76, "rms_fermi_velocity_1e5_m_per_s": 3.03, "resistivity_times_mean_free_path_1e-16_ohm_m2": 20.9, "lowest_plasma_frequency_eV": 2.59, "highest_plasma_frequency_eV": 2.92, "resistivity_times_mean_free_path_along_best_axis_1e-16_ohm_m2": 18.2, "resistivity_times_mean_free_path_along_worst_axis_1e-16_ohm_m2": 23.7}, "ground_state": {"method": "r²SCAN", "program": "dft", "energy_above_hull_meV_per_atom": 10, "magnetic_order": "none"}, "notes_on_the_results": {"notes": ["The plasma frequency is 2.92 eV along b, 2.76 at 6° from c and 2.59 at 6° from the normal to the bc plane, with a root mean square of 2.76. On their own k-mesh, these sums have 0.96 states per eV and atom at the Fermi level.", "The resistivity times λ is 18.2 × 10⁻¹⁶ Ω m² along b, 21.6 at 5° from c and 23.7 at 5° from the normal to the bc plane, with a harmonic mean of 20.9."]}, "run_times": {"this_property": ["r²SCAN single point with band energies, 7 runs (11 atoms, 144 k-points): from 18 s (bands at 70 k-points) to 86 s (bands at 1,403 k-points) on 16 vCPUs (AMD EPYC), summing to 5.4 min.", "BoltzTraP2, band interpolation and Boltzmann transport, 4 runs (11 atoms): from 3 s (9 bands, 70 irreducible k-points) to 12 s (10 bands, 1,403 irreducible k-points) on 4 vCPUs (AMD EPYC), summing to 22 s.", "Together these used 88 vCPU-minutes."]}}